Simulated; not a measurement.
{"formula": "Na2UNpO6", "space_group": "P2_1/c", "property": "electric field gradients and quadrupole couplings", "method": {"name": "r²SCAN+U (U = 1 eV on uranium and 1 eV on Np)", "program": "dft", "known_error": "In our tests on 74 crystals, none a known magnet or with a U, 83 quadrupole couplings lay typically 10% from the measured ones, but small ones can be far off, and in four salts with nearly degenerate d orbitals Fe's Mössbauer splittings were mostly 1.6 to 3 times too large."}, "notes": ["The gradients are for atoms at rest. Vzz is the tensor's principal value of largest size. A coupling is the size of eQVzz/h, for the isotope's tabulated quadrupole moment Q (Stone, IAEA, INDC(NDS)-0833, 2021). A site's number counts its element's sites in the structure's order.", "Spin–orbit coupling is left out, which can move the gradients at and beside U and Np. In our tests it moved some heavy elements' by next to nothing, and Bi's in Bi₂Se₃ by over half.", "The gradients are those of the magnetic state, whose order, uneven filling of the orbitals or slight distortion can give a site a gradient or an asymmetry that the structure's symmetry forbids. Where it makes a site's atoms differ, the largest is given. An NQR line leaves out the hyperfine field of that order, which would split it.", "The remaining notes are on the crystal's structure and ground state.", "The ground state's moments on uranium and neptunium are the spins alone, without the orbital moments that spin–orbit coupling brings. The real moments on uranium and neptunium, and their order, may be quite different, or they may vanish.", "In our tests on UO₂, CeO₂ and CeF₃, the gap in r²SCAN+U was about 1 to 3 eV too narrow (against the measured gaps in Chen and Kaltsoyannis, J. Phys. Chem. C 126, 11426, 2022; Lukens et al., Chemical Science, 2023; and Itoh et al., Journal of Luminescence, 2009).", "With spin–orbit coupling a gap in r²SCAN+U is usually too narrow, so it needn't be nearer the real one than the gap without.", "r²SCAN+U can choose the wrong magnetic order, or give one to a crystal that really has none."], "caution": "Some of these results are doubtful; see the notes after them.", "structure": {"cell": {"a": 5.767, "b": 5.872, "c": 10.024, "beta": 124.09}, "sites": [["Na", "4e", 0.2597, 0.0365, 0.7529], ["U", "2a", 0, 0, 0], ["Np", "2d", 0.5, 0, 0.5], ["O", "4e", 0.1382, 0.0386, 0.2389], ["O", "4e", 0.2571, 0.6947, 0.0563], ["O", "4e", 0.3623, 0.2073, 0.051]], "relaxed_in": "r²SCAN+U (U = 1 eV on uranium and 1 eV on Np)", "starting_structure": "a calculated one from the Alexandria database"}, "values": {"sites": {"Na": {"Vzz_1e21_V_per_m2": -0.76, "asymmetry": 0.1, "Vzz_axis": "at 38° to its shortest bond (to O)", "isotope": "23Na", "quadrupole_coupling_size_MHz": 1.9, "highest_NQR_line_MHz": 0.951}, "U": {"Vzz_1e21_V_per_m2": null}, "Np": {"Vzz_1e21_V_per_m2": null}, "O1": {"Vzz_1e21_V_per_m2": 1.42, "asymmetry": 0.66, "isotope": "17O", "quadrupole_coupling_size_MHz": 0.879, "highest_NQR_line_MHz": 0.246}, "O2": {"Vzz_1e21_V_per_m2": 2.08, "asymmetry": 0.61, "isotope": "17O", "quadrupole_coupling_size_MHz": 1.29, "highest_NQR_line_MHz": 0.363}, "O3": {"Vzz_1e21_V_per_m2": 2.17, "asymmetry": 0.28, "isotope": "17O", "quadrupole_coupling_size_MHz": 1.35, "highest_NQR_line_MHz": 0.398}}}, "ground_state": {"method": "r²SCAN+U", "program": "dft", "energy_above_hull_meV_per_atom": 55, "magnetic_order": "antiferromagnetic", "kind_of_order_is_decided_in_this_method": false}, "notes_on_the_results": {"notes": ["In 10²¹ V/m², Vzz comes out as −14.6 (asymmetry 0.69) at U and +13.2 (asymmetry 0.87) at Np. That isn't given as a value, since the f shell may be partly filled, and this calculation can't be relied on for which of its orbitals are filled.", "Among the atoms of Na, Vzz lies along 2 different directions.", "Where the asymmetry is near 1, Vzz's sign and axis say little.", "The remaining notes are on the crystal's structure and ground state.", "The magnetic order is undecided, since the lowest states are too close to rank with confidence.", "The electrons with a U may settle in several states, and this is the lowest that a search found in this cell."]}, "run_times": {"this_property": ["r²SCAN+U single point with electric field gradients (20 atoms, 150 k-points, spin-polarised): 48 s on 16 vCPUs (AMD EPYC)."]}}